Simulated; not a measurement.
{"formula": "FeAu2F8", "space_group": "P2_1/c", "property": "lattice thermal conductivity", "of": {"temperature_K": 300}, "method": {"name": "harmonic phonons by finite displacements in r²SCAN+U", "program": "Our DFT code for the forces and phonopy 4.13 for the interpolation, with our own scripts for the force constants and sums", "known_error": "In our tests of r²SCAN, 11 of 136 crystals with a measured structure had an imaginary mode, and in 7 crystals whose lowest mode was at 20i to 73i cm⁻¹, VASP's lay within 9 cm⁻¹ of it."}, "notes": ["The electrons are smeared by 0.15 eV, which weakens any anomaly that comes from the Fermi surface.", "r²SCAN can invent an imaginary mode in a magnetic metal: in our test it gave a stable ferromagnet (hcp Co) a large one, in two programs.", "The k-points can move a metal's low modes far: in our tests a denser mesh raised one by half in one metal, and made a large imaginary one real in another.", "Wavevectors q are in the reciprocal axes of the conventional cell.", "The values leave out spin–orbit coupling.", "The remaining notes are on the crystal's structure and ground state.", "r²SCAN+U can choose the wrong magnetic order, or give one to a crystal that really has none."], "caution": "Some of these results are doubtful; see the notes after them.", "values": {"conductivity_W_per_m_K": null}, "structure": {"cell": {"a": 5.565, "b": 5.472, "c": 10.84, "beta": 107.72}, "sites": [["Fe", "2a", 0, 0, 0], ["Au", "4e", 0.3737, 0.2113, 0.3308], ["F", "4e", 0.0729, 0.1066, 0.1795], ["F", "4e", 0.1614, 0.2124, 0.4534], ["F", "4e", 0.3144, 0.6793, 0.5259], ["F", "4e", 0.4228, 0.7072, 0.2864]], "relaxed_in": "r²SCAN+U (U = 2.5 eV on Fe)", "starting_structure": "a guess, made by putting other elements into another crystal's structure, and relaxing or resizing it with learned potentials"}, "ground_state": {"method": "r²SCAN+U", "program": "our DFT code", "energy_above_hull_meV_per_atom": 79, "magnetic_order": "ferromagnetic"}, "notes_on_the_results": {"notes": ["No conductivity was calculated, since the Boltzmann equation needs every phonon to be real.", "The imaginary modes weren't calculated again with more k-points, although too few can make one where the bands are steep.", "There are imaginary modes at 8 of the 8 wavevectors that were calculated. The lowest calculated mode is 126i cm⁻¹ at q = (1/2, 1/2, 1/2). It has 84% of its kinetic energy on F. F moves furthest. So the crystal, as calculated, would distort at 0 K, unless zero-point motion prevents it. Heat can make such a structure stable, which harmonic phonons can't show. The interpolation between the waves goes down to 163i cm⁻¹, which may be its own error.", "The remaining notes are on the crystal's structure and ground state.", "The ground state's Fermi level lies about 0.4 eV above a gap of about 1.0 eV, with 2 electrons between them for every 22 atoms.", "The crystal comes out as a metal with its U, which suits insulators: a U favours moments, and an order of charges or orbitals that would open a gap can be missed."]}, "run_times": {"this_property": ["Our DFT code, r²SCAN+U single point, 159 runs (spin-polarised): from 36 s (22 atoms, 192 k-points) to 7.7 min (44 atoms, 96 k-points) on 16 vCPUs, summing to 8.2 h.", "phonopy, phonon spectrum and thermal properties from given force constants (22 atoms): 3 s on 4 vCPUs (AMD EPYC).", "phonopy, phonon density of states from given force constants (22 atoms): 2 s on 4 vCPUs (AMD EPYC).", "Together these used 131 vCPU-hours."]}}